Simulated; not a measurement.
{"formula": "YAg6Ge2", "space_group": "P4/mmm", "property": "relaxed structure and formation energy", "method": {"name": "r²SCAN", "program": "dft", "known_error": "On alloys and other crystals with few anions or none in our tests, it missed measured formation enthalpies by 0.05 eV per atom and volumes by 1.5% on average. Its competing phases and elements may have used any of our builds. Put on one zero, their energies agreed within 0.13 meV per atom in nine of ten, but about one magnetic run in fifty ended in another state."}, "notes": ["A learned potential took the relaxation's first steps, and DFT finished it. No distortion of lower symmetry was looked for, except any that an order of spins or orbitals brings, so the crystal may be unstable against one.", "The hull is built from a list of measured and predicted phases of these elements, in the same method. Most of those were relaxed by a learned potential and then loosely by DFT, which in a few left the potential's cell as it was.", "In our tests the cohesive energies of 22 transition metals missed by 0.4 eV per atom on average, and a compound carries its elements' errors in proportion.", "The states at the Fermi level are averaged over about 0.1 eV.", "A label such as Ag1 counts that element's sites, in the structure's order.", "The formation energy is relative to hcp Y (ferromagnetic in r²SCAN, unlike the real metal; the moments lower that metal by about 40 meV per Y atom), fcc Ag and diamond Ge.", "Our list of phases has no other structure of this formula, so none was compared."], "values": {"formation_energy_eV_per_atom": -0.19, "energy_above_hull_meV_per_atom": 50, "cohesive_energy_eV_per_atom": 3.42, "band_gap_eV": 0.0, "states_at_fermi_level_per_eV_per_atom": 0.31, "unenhanced_sommerfeld_coefficient_mJ_per_K2_per_mol_of_atoms": 0.73, "density_g_per_cm3": 8.72, "volume_Å3_per_atom": 18.66, "magnetic_order": "none", "dimensions_of_bonding": 3, "is_polar": false, "nearest_neighbours_Å": {"Ge–Ge": 2.4, "Ag–Ge": 2.64, "Ag–Ag": 2.91, "Y–Ge": 3.17}, "neighbours": {"Y": "8 Ge at 3.17 Å and 8 Ag at 3.52 Å", "Ag1": "12 Ag (8 at 2.91 and 4 at 2.93 Å) [cuboctahedron]", "Ag2": "12 Ag (8 at 2.91 and 4 at 2.93 Å) [cuboctahedron]", "Ag3": "2 Ge at 2.64 Å (103° apart), 8 Ag (4 at 2.91 and 4 at 2.93 Å) and 2 Y at 3.52 Å", "Ge": "1 Ge at 2.40 Å, 4 Ag at 2.64 Å and 4 Y at 3.17 Å"}, "lowest_mixture_of_other_formulas": [{"formula": "Ag", "share_of_atoms": 0.556}, {"formula": "YAgGe", "space_group": "P-62m", "share_of_atoms": 0.333, "formation_energy_eV_per_atom": -0.72, "structure_is_from": "the Materials Project"}, {"formula": "Ge", "share_of_atoms": 0.111}], "energy_above_that_mixture_meV_per_atom": 50}, "structure": {"cell": {"a": 4.144, "c": 9.779}, "sites": [["Y", "1a", 0, 0, 0], ["Ag", "1b", 0, 0, 0.5], ["Ag", "1d", 0.5, 0.5, 0.5], ["Ag", "4i", 0, 0.5, 0.2906], ["Ge", "2h", 0.5, 0.5, 0.1225]], "relaxed_in": "r²SCAN", "before_relaxation": {"source": "a calculated one from the Alexandria database", "space_group": "P4/mmm", "cell": {"a": 4.142, "c": 10.031}, "sites": [["Y", "1a", 0, 0, 0], ["Ag", "1b", 0, 0, 0.5], ["Ag", "1d", 0.5, 0.5, 0.5], ["Ag", "4i", 0, 0.5, 0.2889], ["Ge", "2h", 0.5, 0.5, 0.12]]}}, "notes_on_the_results": {"notes": ["No lower state came from starting with parallel spins."]}, "run_times": {"relaxation_and_ground_state": ["The learned potential PET-MAD, first guess at the structure, which DFT may not use (9 atoms): 14 s on 4 vCPUs (Intel Xeon).", "r²SCAN single point, 5 runs (9 atoms): from 9 s (196 k-points, light settings) to 20 s (576 k-points) on 4 vCPUs (AMD EPYC), summing to 67 s.", "r²SCAN relaxation (9 atoms, 256 k-points, 6 steps): 17 s on 4 vCPUs (AMD EPYC).", "r²SCAN single point with band energies (9 atoms, 256 k-points, bands at 144 k-points): 9 s on 16 vCPUs (Intel Xeon).", "Together these used 8.9 vCPU-minutes."]}}